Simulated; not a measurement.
{"formula": "Ca4AuGa", "space_group": "C2/c", "property": "plasma frequency and Fermi velocity", "method": {"name": "r²SCAN", "program": "The DFT code and BoltzTraP2 26.3.1", "known_error": "In our tests on 28 metals, its plasma frequencies missed the measured ones by 13% in the median and were mostly too high, most of all in the magnets Fe and FeSn, at 1.7 and 2.6 times the measured."}, "notes": ["BoltzTraP2 interpolated the bands from 3422 irreducible k-points. The sums over the Fermi surface are at 300 K, without spin–orbit coupling. The plasma frequency is Drude's, unscreened. All electrons are taken to have one mean free path λ, which isn't calculated. Correlations that make electrons heavier are left out."], "values": {"plasma_frequency_eV": 2.9, "rms_fermi_velocity_1e5_m_per_s": 3.65, "resistivity_times_mean_free_path_1e-16_ohm_m2": 24.0, "lowest_plasma_frequency_eV": 2.31, "highest_plasma_frequency_eV": 3.64, "resistivity_times_mean_free_path_along_best_axis_1e-16_ohm_m2": 17.3, "resistivity_times_mean_free_path_along_worst_axis_1e-16_ohm_m2": 32.2}, "structure": {"cell": {"a": 9.614, "b": 13.825, "c": 6.804, "beta": 124.88}, "sites": [["Ca", "8f", 0.1286, 0.1789, 0.0969], ["Ca", "8f", 0.194, 0.442, 0.2563], ["Au", "4e", 0, 0.6357, 0.25], ["Ga", "4e", 0, 0.0018, 0.25]], "relaxed_in": "r²SCAN", "starting_structure": "a calculated one from the Alexandria database"}, "ground_state": {"method": "r²SCAN", "program": "dft", "energy_above_hull_meV_per_atom": 52, "magnetic_order": "none"}, "notes_on_the_results": {"notes": ["The plasma frequency is 3.64 eV at 17° from c, 2.57 at 17° from the normal to the bc plane and 2.31 along b, with a root mean square of 2.90. On their own k-mesh, these sums have 0.75 states per eV and atom at the Fermi level.", "The resistivity times λ is 17.3 × 10⁻¹⁶ Ω m² along [10−1], 27.9 at 22° from [101] and 32.2 along b, with a harmonic mean of 24.0."]}, "run_times": {"this_property": ["r²SCAN single point with band energies, 11 runs (12 atoms, 120 k-points): from 15 s (bands at 72 k-points) to 66 s (bands at 1,141 k-points) on 16 vCPUs (AMD EPYC), summing to 6.8 min.", "BoltzTraP2, band interpolation and Boltzmann transport, 4 runs (12 atoms): from 2 s (6 bands, 72 irreducible k-points) to 8 s (7 bands, 1,232 irreducible k-points) on 4 vCPUs (AMD EPYC), summing to 15 s.", "BoltzTraP2, band interpolation and Boltzmann transport (12 atoms, 7 bands, 3,422 irreducible k-points): 27 s on 32 vCPUs (AMD EPYC).", "Together these used 2.1 vCPU-hours."]}}